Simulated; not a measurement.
{"material": "amorphous SiO₂/largely crystalline HfO₂ with an oxide layer of 75% Ga and 25% Ba", "family": "dipole layers between amorphous silica and largely crystalline hafnia", "design": {"dopant": "Ga", "codopant": "Ba", "share": 25}, "added_cations_1e14_per_cm2": {"Ba": 1.81, "Ga": 5.44}, "method": "Learned potentials made this structure. NEP89 quenched the two films, and PET-MAD relaxed them, and then, with every mass set to 25 u, melted the middle of the stack at 5000 K, held it at 3200 K for 4.5 ps, cooled it to 1400 K in 9 ps and then to 100 K, and relaxed it. r²SCAN in our DFT code at 500 eV (PAW, Γ point, dipole correction) then relaxed it for up to 12 steps, towards 0.12 eV/Å. Atoms tagged 0 stayed where the potentials put them, and those tagged 2 moved as one body. The undoped stacks' and crystalline oxides' values were calculated beforehand in our DFT code, with the same PAW files. A threshold shift is the vacuum step of a blank, which is the same stack with a layer of HfO₂, less this stack's.", "check_against_measurements": {"summary": "This method missed its check against measured shifts twice. At first, against the stack with no layer, only three of La, Al, Y, Mg and Sc had the right sign, where four were asked. The blank was brought in after that, and Ti, Ta, Sr and three lanthanides were tried, the last with Y standing in for them in the melt. Differences between layers were then 0.32 V off (root mean square), where 0.25 was allowed and predicting no change gives 0.44. Against the blank, ten of the 11 shifts were too negative, and two of the three measured as positive weren't reproduced. The most negative shift was about twice the largest reported for it, and for the four new elements with negative measured shifts, differences were no better than predicting none. So the check supports a large change's direction, and not its size. Most measured doses are unknown, and two values are inferred from abstracts. The other elements, and the gap, thickness and energy, are unchecked.", "properties": {"threshold shift": {"bar": "missed, with differences between layers 0.32 V off, where 0.25 was allowed and predicting no change gives 0.44, and two of three measured positive shifts not reproduced", "least_change_taken_as_resolved": "0.75 V"}}}, "limits": "There is no silicon channel, gate metal or fixed charge, and the layer was put at the interface by hand. The potentials have no explicit long-range electrostatics. PET-MAD's energies favour large dipoles more than r²SCAN's do, so it probably exaggerates differences between layers. The slab's free faces can set its gap. The melt's height is fixed by an assumed volume for each oxide, which the added thickness mostly repeats.", "zero_of_the_shifts": "The blank only adds HfO₂ to HfO₂, which should shift nothing, yet its vacuum step lies 0.26 ± 0.05 V from that of the stack with no layer, for an unknown cause. So the zero of these shifts is unsure by about that much, and those from the blank were mostly more negative than the measured ones.", "cells": 128, "threshold_shift_V": {"mean": -0.39, "standard_error": 0.079}, "added_thickness_angstrom": {"mean": 2.32, "standard_error": 0.019}, "slab_gap_r2SCAN_plus_HSE06_opening_eV": {"mean": 4.826, "standard_error": 0.045}, "energy_per_cation_from_crystalline_oxide_eV": {"mean": -0.302, "standard_error": 0.031}, "single_cells_shifts_V": [0.01, -0.96, -0.61, -1.12, -1.62, 0.28, 0.04, -1.99, -0.13, 0.22, -0.14, -0.42, 0.3, -1.69, -0.31, 2.05, -0.69, -1.35, 0.44, 0.23, -0.7, -0.17, 0.88, -0.48, 0.14, 0.37, -2.09, -1.07, -0.66, -1.8, 0.42, -1.35, -1.06, -0.34, 1.34, 0.37, -0.44, 0.88, 0.19, -0.36, 0.63, -0.71, 0.22, -1.52, -2.7, 0.14, 0.94, -0.35, -0.41, 0.11, 1.35, 0.86, 1.03, -0.64, 0.4, -0.85, -2.2, 0.67, -0.07, -0.4, 0.16, 0.06, -0.35, -0.58, -1.08, -0.11, 1.34, -0.51, -1.04, -0.47, -1.31, 0.09, -2.84, 0.14, -0.22, -1.72, -1.01, -1.12, -1.49, -0.98, 0.11, -0.95, -0.81, -0.57, 0.19, -1.04, -0.33, -1.21, -0.86, 0.37, -2.15, 0.56, 0.51, 0.87, -0.06, -0.12, -0.7, 0.03, -0.34, -0.67, -0.84, -1.29, -0.57, -0.7, -0.28, -0.23, -1.2, -0.29, -0.42, 0.15, 0.69, -2.9, -0.24, -0.5, -0.47, -0.69, -0.38, -2.66, 0.92, -0.26, 1.39, 0.46, -0.78, -0.06, -0.47, -0.9, 0.06, -0.41], "report": "Means over 128 cells, each ± its standard error. Learned potentials melted, quenched and relaxed them, and r²SCAN relaxed their middles further.\nThreshold shift from the blank: −0.39 ± 0.08 V. Single cells scatter by 0.90 V, with quartiles of −0.87, −0.36 and +0.15 V.\nThat is a dipole of −0.14 ± 0.03 D for each added cation, counted positive where the hafnia's side is positive.\nFrom the stack with no layer, the shift would be −0.13 ± 0.08 V. The check against measurements didn't settle which zero is better.\nFormal ionic charges on the same atoms, with no electronic screening, would give −0.88 ± 0.28 V from the blank.\nIn 4 of the cells, HSE06 at fixed atoms moves the shift by −0.03 ± 0.01 V. That isn't included.\nNo measured shift was compared for Ba.\nNo measured shift was compared for Ga.\nBa: effective coordination number 5.9, with Ba–O bonds of 2.75 Å. Of its oxygens, 53% also bind Si and 49% Hf. Its depths have a standard deviation of 1.7 Å.\nGa: effective coordination number 4.0, with Ga–O bonds of 1.86 Å. Of its oxygens, 38% also bind Si and 58% Hf. Its depths have a standard deviation of 1.9 Å.\nAgainst the stack with no layer, Si–O–Si bridges change by −1.5 ± 0.2 a cell, and oxygens on just one Si by +3.1 ± 0.4. Against the blank, whose HfO₂ itself opens about two bridges, they change by +0.5 ± 0.2 and −1.0 ± 0.4.\nThickness added to the stack with no layer: +2.32 ± 0.02 Å. The melt was held 2.31 Å taller, by an assumed 31.9 Å³ for each added cation with its oxygen, so this thickness mostly repeats an input.\nGap of the whole slab: 4.83 ± 0.04 eV, against 5.09 in the blank. It is r²SCAN's mean of 3.74 eV, plus the 1.08 eV that HSE06 adds in 4 of the cells.\nIn r²SCAN the highest filled state lies 94% on O, with 26% in the two unmelted outer layers. In r²SCAN the lowest empty state lies 54% on O, 23% on Hf, 16% on Ga, 5% on Si, with 29% in the two unmelted outer layers. A state's shares are as our DFT code divides it among the atoms, and another division would give other shares.\nEnergy to take in a cation from BaO (space group 225, relaxed in r²SCAN in VASP) and Ga₂O₃ (space group 12, relaxed in r²SCAN in VASP): −0.30 ± 0.03 eV. It includes what the fast quench leaves in the glass.\nr²SCAN's root mean square force on the melted atoms was 0.18 eV/Å before it relaxed them. The largest force left in a cell has a median of 0.09 eV/Å, and is at most 1.83.", "run_times": ["melt and quench of 2 cells with the learned potential PET-MAD, 64 runs (163 atoms): 2,168 to 7,586 s each on 4 vCPUs (AMD EPYC, Intel Xeon).", "r²SCAN relaxation in our DFT code, 128 runs (163 atoms): 116 to 710 s each on 16 vCPUs (AMD EPYC, Intel Xeon).", "HSE06 single point in our DFT code, 4 runs (163 atoms): 454 to 679 s each on 16 vCPUs (AMD EPYC)."]}